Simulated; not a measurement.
{"formula": "SrGd2O4", "space_group": "Pnma", "property": "core-level binding energy in X-ray photoemission", "of": {"line": "O 1s"}, "method": {"name": "HSE06 without the valence electrons' spin–orbit coupling, with a core electron taken out of one atom in a supercell of 84 atoms, and the valence electrons relaxed (ΔSCF)", "program": "dft", "known_error": "In our tests without moments, this calculation in HSE06 missed 25 measured lines of B to Ti by 0.45 eV on average, mostly on the low side."}, "notes": ["The spins were started in the crystal's antiferromagnetic order.", "The hole leaves the supercell charged. The DFT code adds 0.41 eV for its periodic images, with the electrons' permittivity of 4.4 to 4.7 that it gives in PBEsol.", "Counted from the valence band's top, an energy tells as much of that top as of the atom's charge, and a spectrum that is counted from the Fermi level would lie higher.", "The sites of O are numbered as the structure lists them, and a value without a site is the mean over its atoms.", "The energies are the calculation's own, with no measured line to set their scale. In the supercell, the DFT code's search for a lower state of the electrons was off. Satellites, vibrations and surfaces are left out.", "The remaining notes are on the crystal's structure and ground state.", "The gap in r²SCAN is typically 20 to 30% too narrow, by our tests.", "r²SCAN can choose the wrong magnetic order, or give one to a crystal that really has none."], "values": {"binding_energy_from_the_valence_band_top_eV": 526.01, "binding_energy_from_the_valence_band_top_by_site_eV": {"O1": 525.95, "O2": 525.95, "O3": 526.16, "O4": 525.97}, "counted_from": "the valence band's top"}, "structure": {"cell": {"a": 10.13, "b": 3.47, "c": 12.055}, "sites": [["Sr", "4c", 0.2507, 0.25, 0.1487], ["Gd", "4c", 0.4177, 0.25, 0.3888], ["Gd", "4c", 0.4255, 0.25, 0.8876], ["O", "4c", 0.0094, 0.25, 0.284], ["O", "4c", 0.1302, 0.25, 0.5185], ["O", "4c", 0.2145, 0.25, 0.8195], ["O", "4c", 0.4274, 0.25, 0.5793]], "relaxed_in": "r²SCAN", "starting_structure": "a measured one from the Crystallography Open Database"}, "ground_state": {"method": "r²SCAN", "program": "dft", "energy_above_hull_meV_per_atom": 0, "magnetic_order": "antiferromagnetic"}, "notes_on_the_results": {"notes": ["The same calculation in plain r²SCAN gives a mean of 527.51 eV. Part of that difference is the core's own, and alike in all of the element's crystals."]}, "run_times": {"this_property": ["HSE06 single point (28 atoms, 12 k-points, spin-polarised): 82 s on 16 vCPUs (AMD EPYC).", "PBEsol DFPT permittivity and Born charges with their ground state (28 atoms, 24 k-points, further k-points of its own for the field's response, spin-polarised): 97 s on 16 vCPUs (AMD EPYC).", "pydefect, image-charge correction: 1 s on 4 vCPUs (AMD EPYC).", "HSE06 ΔSCF core-level binding energy from a ground state and a core-hole run, 4 runs (84 atoms, 4 k-points, spin-polarised): 32 to 55 min each on 32 vCPUs, summing to 3.0 h.", "r²SCAN single point (28 atoms, 12 k-points, spin-polarised): 35 s on 4 vCPUs (AMD EPYC).", "r²SCAN ΔSCF core-level binding energy from a ground state and a core-hole run, 4 runs (84 atoms, 4 k-points, spin-polarised): 3.9 to 4.8 min each on 16 vCPUs (AMD EPYC), summing to 17 min.", "Together these used 102 vCPU-hours."]}}